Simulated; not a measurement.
{"formula": "Sr3Mg4Ga4", "space_group": "Immm", "property": "optical response and colour of a metal", "method": {"name": "r²SCAN", "program": "dft", "known_error": "In our tests on 21 metals, its reflectance near 633 nm missed the measured one by 4 percentage points in the median, but by 19 to 28 in copper, TiN and AuAl₂, and in an earlier test by 38 in VN."}, "notes": ["The spectrum is that of independent particles, without local fields or spin–orbit coupling. The free electrons' damping isn't calculated, but taken as 0.1 eV. The transitions between bands are smeared by 0.1 eV, and their lifetimes, which would smooth peaks and dips, are left out.", "A reflectance is a flat surface's at normal incidence, and the colour is that of its mirror reflection in daylight. They and ε are means over polarisations. The film is free-standing and has that mean ε, and the sunlight is AM1.5G. The sphere is far smaller than the wavelength, and a value for a range is a mean over photon energy.", "The lowest plasmon is taken as the first energy at which ε₁ rises through zero with an ε₂ under 2, or under 5 if that zero is sharp. The strongest peak of energy loss can lie far higher. Over 8 eV ε₁ often grazes zero, so the plasmon can be many eV wide, and another zero could have counted. Its energy hasn't been tested against measurement."], "values": {"unscreened_plasma_energy_of_free_electrons_eV": 3.26, "least_unscreened_plasma_energy_over_polarisations_eV": 3.03, "polarisation_of_plasmon_and_onset": "along a", "lowest_plasmon_eV": 11.33, "interband_onset_eV": null, "reflectance_percent": {"450 nm": 63, "550 nm": 63, "633 nm": 55, "650 nm": 54}, "permittivity_at_633_nm": {"ε1": 6.5, "ε2": 27}, "interband_ε2": {"0.5 eV": 44, "0.75 eV": 28, "1 eV": 19, "1.25 eV": 14, "1.5 eV": 16, "2 eV": 28, "3 eV": 9.5, "5 eV": 4.1}, "colour_CIELAB": {"L*": 83, "a*": -4, "b*": -2, "C*": 4}, "sunlight_absorbed_by_an_opaque_piece_percent": 42, "daylight_through_a_10_nm_film_percent": 16, "width_of_hyperbolic_range_eV": 0.0, "absorption_of_a_small_sphere_in_water_um2_per_um3": {"400 to 700 nm": 15, "700 to 1350 nm": 6.9}, "mean_interband_ε2_from_800_to_2500_nm": 22}, "structure": {"cell": {"a": 4.69, "b": 7.733, "c": 15.641}, "sites": [["Sr", "2a", 0, 0, 0], ["Sr", "4j", 0.5, 0, 0.3748], ["Mg", "8l", 0, 0.3071, 0.3281], ["Ga", "4h", 0, 0.168, 0.5], ["Ga", "4i", 0, 0, 0.2177]], "relaxed_in": "r²SCAN", "starting_structure": "a calculated one from the Alexandria database"}, "ground_state": {"method": "r²SCAN", "program": "dft", "energy_above_hull_meV_per_atom": 38, "magnetic_order": "none"}, "notes_on_the_results": {"notes": ["The free electrons' plasma energy is 3.26 eV (3.6 along a, 3.1 along b and 3.0 along c). The plasmon is given for light polarised along a, where the crystal conducts best. That polarisation's ε₁ first rises through zero at 1.23 eV, but with an ε₂ of 14 that is too damped to count as a plasmon. The lowest zero that is sharp, or has little loss, is the plasmon at 11.33 eV.", "Up to 8 eV, the mean ε₂ of the transitions between bands has a local peak of 30 at 2.1 eV. For light polarised along a, the ε₂ of the transitions between bands is already over 1 at 0.3 eV, the lowest energy that is looked at, so no onset is given. A clear window, in which it stays under 1 just above the plasmon, is looked for only where the plasmon lies under 5 eV.", "At 633 nm, by axis, ε is 7.8 + 18i along a, 14 + 39i along b and −2.6 + 23i along c. Depending on the polarisation, it reflects 47% along a, 60% along b and 58% along c, a contrast of 13 points.", "Between 0.5 and 5 eV, a small sphere of it in water absorbs with its most prominent peak at 1.28 eV, where its cross-section for each volume is 8.3 μm² per μm³ and ε is −3.2 + 14i for the polarisation that absorbs most. By 5 eV that cross-section has risen further, to 127. The sphere's plasmon needs ε₁ near −3.5 and a small ε₂.", "From 1.90 eV to 2.21 eV, ε₁ is negative for one polarisation and positive for another, and that is the widest of several such stretches. But to count as hyperbolic it has to be larger in size than ε₂ in both, and no such range is 0.05 eV wide. Within that stretch it comes nearest at 2.11 eV, where ε is 5.6 + 24i along a, −0.15 + 45i along b and −4.5 + 20i along c."]}, "run_times": {"this_property": ["r²SCAN single point with independent-particle optics (11 atoms, 240 k-points, 120-point k-mesh for the optics, 157 bands, k·p interpolation between the k-points): 2.8 min on 4 vCPUs (AMD EPYC)."]}}